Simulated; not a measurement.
{"formula": "KAgO", "space_group": "I4/mmm", "property": "point defect", "of": {"defect": "Nd on Ag's site"}, "method": {"name": "r²SCAN supercell at one k-point, searched from several starting structures in PBEsol, corrected for its size, and set against HSE06's band edges, with the 4f electrons of Nd held in the core, as many as Nd³⁺ has", "program": "VASP 6.6.1, with our DFT code for the band edges and the permittivity, and pydefect 0.10.1 for the correction", "known_error": "This sort of defect wasn't checked systematically, but donors' levels deeper than 0.1 eV were 0.4 eV from measured ones on average, and anion vacancies' 0.6 eV; any level at which the 4f shell of Nd gains or loses an electron is missing, and so is any charge that needs one; formation energies were 0.5 eV off for Schottky and Frenkel pairs, nearly all in halides, and a like calculation of neutral oxygen vacancies was 0.8 eV off."}, "notes": ["Charges from +2 to 0 were calculated, in a supercell of 48 atoms whose images lie 10.9 Å apart. There, at one mean-value k-point, away from Γ, VASP relaxed nine defect structures with PBEsol, and then, with r²SCAN, the best at each charge that the defect held. A relaxation stops, often at its first step in the second functional, once it is predicted to gain under 4 meV more in the first or 8 meV in the second, and that gain is counted. One that runs out of steps may have up to 50 meV left. The size correction (after Kumagai and Oba) uses a static permittivity of 5.0 to 6.3 by axis.", "O₂ is taken as no richer than at 1000 K and 1 bar, and all else is at 0 K.", "The remaining notes are on the crystal's structure and ground state.", "r²SCAN puts Cu's and Ag's filled d levels too high, so such a compound's gap is typically 0.8 to 1.5 eV too narrow, and can close."], "caution": "Some of these results are doubtful; see the notes after them.", "values": {"host_band_gap_eV": 2.94, "stable_charges": [2, 1, 0], "further_charges_may_be_stable": true, "transition_levels": [{"charges": "+2/+1", "above_valence_band_eV": 1.58, "below_conduction_band_eV": 1.36}, {"charges": "+1/0", "above_valence_band_eV": 2.35, "below_conduction_band_eV": 0.59}], "formation_energy_with_fermi_level_at_valence_band_top_eV": {"+2": 1.86, "+1": 3.44, "0": 5.79}, "formation_energy_with_fermi_level_in_mid_gap_eV": 4.8, "growth_for_these_energies": {"favours_the_defect": "most", "chemical_potentials_from_elements_at_0_K_eV": {"Nd": -7.12, "Ag": 0.0}, "in_equilibrium_with": ["elemental Ag", "solid K₃AgO₂ from the Materials Project", "solid KNdO₂ from the Materials Project"]}, "unpaired_electrons_outside_4f_shells": {"+2": 0, "+1": 1, "0": 0}, "capture_of_a_carrier": {"charge_before": 1, "captures": "hole", "zero_phonon_line_eV": 1.58, "relaxation_energy_eV": 0.82, "mean_phonon_energy_meV": 16, "huang_rhys_factor": 50.4, "classical_barrier_to_nonradiative_capture_eV": 0.18, "emission_peak_if_radiative_eV": 0.76, "emission_width_at_300_K_eV": 0.49}}, "structure": {"cell": {"a": 9.837, "c": 5.447}, "sites": [["K", "8i", 0.3213, 0, 0], ["Ag", "8h", 0.3513, 0.3513, 0], ["O", "8j", 0.2049, 0.5, 0]], "relaxed_in": "r²SCAN", "starting_structure": "a measured one from the Crystallography Open Database"}, "ground_state": {"method": "r²SCAN", "program": "our DFT code", "energy_above_hull_meV_per_atom": 0, "magnetic_order": "none"}, "notes_on_the_results": {"notes": ["Aligned by the mean electrostatic potential, HSE06's valence-band top lies 0.75 eV below r²SCAN's, and its conduction-band bottom 0.31 eV above r²SCAN's, whose gap is 1.88 eV with the supercell's settings. Unless it is said below, a deep level stays put while those edges move, so its depth changes by that edge's shift.", "At a charge of +2, it has 2 O at 2.09 Å, where Ag had 2 O at 2.05 Å, and lies 1.1 Å off the site. At a charge of +1, with one unpaired electron and 43% of the atoms' spin on one Nd, it has 2 O at 2.14 Å, where Ag had 2 O at 2.05 Å, and lies 1.0 Å off the site. At a charge of 0, it has 2 O at 2.14 Å, where Ag had 2 O at 2.05 Å, and lies 0.9 Å off the site.", "At a charge of +1 the defect can capture a hole from the valence-band top, which frees 1.58 eV. The atoms then move, by 15.1 amu^½ Å in mass-weighted distance, and give 0.82 eV to phonons, so the emission peaks at 0.76 eV. Of that relaxation, 0.23 eV is the correction for the cell's size, mostly for the ions' polarisation beyond it. The motion and its forces are only those within the cell. By the forces that set off that motion, the phonons' mean energy is 16 meV, and so the Huang–Rhys factor is 50. That makes the band 0.27 eV wide at half its height in the cold, and 0.49 eV at 300 K. The two states' parabolas cross 0.18 eV up, which is the classical barrier to capture without light. Any error in HSE06's gap passes into these energies. Stiff modes rule the phonons' mean energy, so the Huang–Rhys factor is a lower bound. This isn't the light of a transition within Nd's own d or f shells, which wasn't calculated. In our tests in GaN, this method's emission peaks were 0.15 to 0.9 eV too low.", "The 4f electrons of Nd are held in the core, so any band edge, level or trapping that they would bring is left out. No run was made at a negative charge, since the search stops where PBEsol shows no level of the defect's own for more electrons, so such a state isn't ruled out.", "Only the nearest neighbours are listed, so longer bonds may be left out. HSE06 often makes so wide a gap too narrow, by a few tenths of an eV or, in the widest, by over 2 eV, so levels may lie further from one edge or both than is given, and one just inside the true gap may be missed. The edges' error also passes into the formation energies of charged states, and of those with a shallow or localised carrier."]}, "run_times": {"this_property": ["Our DFT code, r²SCAN single point (12 atoms, 45 k-points): 5 s on 4 vCPUs (Intel Xeon).", "Our DFT code, HSE06 single point with band energies (12 atoms, 45 k-points, bands at 2 k-points): 47 s on 16 vCPUs (Intel Xeon).", "Our DFT code, r²SCAN single point with band energies (12 atoms, 81 k-points, bands at 4 k-points): 7 s on 4 vCPUs (Intel Xeon).", "Our DFT code, r²SCAN DFPT Γ-point phonons, permittivity and Born charges with their ground state (12 atoms, 81 k-points, further k-points of its own for the field's response): 36 s on 16 vCPUs (AMD EPYC).", "pydefect, finite-size charge corrections, 9 runs: 2 to 3 s each on 4 vCPUs (Intel Xeon), summing to 19 s.", "Its runs, timed or not, include those on the perfect crystal, and any on an element, but not those behind its hull of competing phases."]}}